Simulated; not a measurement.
{"material": "amorphous SiO₂/largely crystalline HfO₂ with an oxide layer of 50% Ba and 50% Po", "family": "dipole layers between amorphous silica and largely crystalline hafnia", "design": {"dopant": "Ba", "codopant": "Po", "share": 50}, "added_cations_1e14_per_cm2": {"Ba": 3.63, "Po": 3.63}, "method": "Learned potentials made this structure. NEP89 quenched the two films, and PET-MAD relaxed them, and then, with every mass set to 25 u, melted the middle of the stack at 5000 K, held it at 3200 K for 4.5 ps, cooled it to 1400 K in 9 ps and then to 100 K, and relaxed it. r²SCAN at 500 eV (PAW, Γ point, dipole correction) then relaxed it for up to 12 steps, towards 0.12 eV/Å. Atoms tagged 0 stayed where the potentials put them, and those tagged 2 moved as one body. The undoped stacks' and crystalline oxides' values were calculated beforehand in the DFT code, with the same PAW files. A threshold shift is the vacuum step of a blank, which is the same stack with a layer of HfO₂, less this stack's.", "check_against_measurements": "This method missed its check: for six elements, differences between mean shifts were 0.32 V off, where 0.25 was allowed and predicting no change gives 0.44. That supports a large change's direction, and not its size. The other quantities are unchecked. No measured shift was compared for Ba. No measured shift was compared for Po.", "limits": "There is no silicon channel, gate metal or fixed charge, and the layer was put at the interface by hand. The potentials have no explicit long-range electrostatics. PET-MAD's energies favour large dipoles more than r²SCAN's do, so it probably exaggerates differences between layers. The slab's free faces can set its gap. The melt's height is fixed by an assumed volume for each oxide, which the added thickness mostly repeats.", "note": "This is one small glass. Its step scatters from glass to glass by 0.6 to 1.2 V, depending on the layer, so only the mean of many is a prediction. A state's shares are as the DFT code divides it among the atoms, and another division would give other shares.", "zero_of_the_shifts": "The blank only adds HfO₂ to HfO₂, which should shift nothing, yet its vacuum step lies 0.26 ± 0.05 V from that of the stack with no layer, for an unknown cause. So the zero of these shifts is unsure by about that much, and those from the blank were mostly more negative than the measured ones.", "threshold_shift_of_all_cells_V": {"mean": -1.152, "standard_error": 0.073, "cells": 127, "mean_from_the_stack_with_no_layer": -0.888}, "r2SCAN": {"vacuum_step_hafnia_less_silica_eV": -0.75, "slab_gap_eV": 2.736, "highest_filled_state_shares": {"O": 0.95, "Si": 0.0, "Hf": 0.04, "Ba": 0.0, "Po": 0.0}, "lowest_empty_state_shares": {"O": 0.48, "Si": 0.02, "Hf": 0.03, "Ba": 0.0, "Po": 0.48}, "threshold_shift_V": -1.145, "largest_force_left_eV_per_angstrom": 0.297, "dopants": {"Ba": {"effective_coordination_number": 6.21, "oxygen_bond_angstrom": 2.719, "share_of_its_oxygens_on_Si": 0.39, "share_of_its_oxygens_on_Hf": 0.7}, "Po": {"effective_coordination_number": 3.72, "oxygen_bond_angstrom": 2.104, "share_of_its_oxygens_on_Si": 0.5, "share_of_its_oxygens_on_Hf": 0.5}}, "Si_O_Si_bridges": 41, "oxygens_on_one_Si": 14, "O_O_bonds": 0}, "structure_from_the_learned_potentials": {"cell_angstrom": [10.5, 10.5, 30.0], "elements": "O O O O Si Si O Si Si Si Si O O Si O O O O Si O O O Si O O O Si Si O Si Si Si Si O O O O Si O O O Si O Si O O O O Si O O O O O O Si Si O Si O O O O O Si O O O O Si O O Hf O O O O O O O O O O O O O O Hf O Hf O Hf O O Hf O O O O O Hf Hf O Hf O O O O O Hf O Hf Hf Hf O Hf O Hf O Hf O O O O O O Hf Hf Hf O Hf O O O Hf Hf Hf O O O O Hf Hf O O Ba O O Ba Po Ba O O O O Po O Ba O O O Po Po O", "tags": "11100110101111110100100100100100010101110111101110000011010011101010010111211112112221122211221212112121222222211222121212121112221211212112111211111111111111111111", "positions_angstrom": [[8.364, 2.257, 12.903], [8.592, 7.689, 12.548], [10.356, 5.775, 13.413], [1.158, 9.436, 7.536], [10.282, 9.322, 8.342], [6.231, 5.268, 12.738], [4.37, 2.655, 15.256], [3.871, 9.848, 6.85], [1.065, 10.018, 10.988], [7.702, 5.45, 6.802], [3.669, 0.279, 9.699], [7.454, 8.654, 16.706], [1.281, 5.662, 11.233], [8.921, 6.49, 13.582], [3.976, 7.371, 11.185], [6.266, 7.925, 13.927], [6.388, 6.367, 6.602], [8.267, 9.519, 14.319], [8.786, 3.986, 9.195], [4.925, 8.612, 6.68], [10.255, 4.585, 9.398], [4.45, 1.598, 9.172], [5.206, 7.167, 7.363], [4.643, 10.194, 10.843], [5.641, 7.363, 8.928], [8.546, 9.056, 5.762], [4.007, 10.094, 18.237], [4.771, 2.083, 7.658], [7.656, 3.997, 6.067], [1.202, 4.51, 10.086], [1.164, 9.407, 5.924], [3.706, 4.853, 8.258], [9.131, 0.048, 6.165], [4.656, 5.107, 9.594], [3.899, 6.18, 7.323], [8.223, 3.571, 10.616], [9.299, 10.493, 7.795], [7.403, 2.706, 11.697], [1.432, 3.074, 10.819], [1.886, 4.185, 13.441], [9.624, 7.906, 7.882], [7.422, 8.684, 13.15], [2.273, 1.539, 13.452], [5.804, 0.385, 11.732], [4.985, 5.266, 13.743], [0.422, 7.996, 5.516], [2.195, 0.467, 10.318], [6.227, 6.188, 11.39], [5.103, 6.55, 10.27], [3.931, 3.467, 7.426], [6.352, 2.299, 7.526], [4.395, 0.877, 6.615], [0.125, 0.099, 5.458], [2.744, 9.601, 5.665], [0.228, 0.38, 12.076], [8.62, 8.594, 15.647], [9.46, 7.758, 6.246], [6.878, 9.738, 12.082], [7.792, 2.586, 6.872], [8.871, 6.288, 6.026], [6.215, 3.689, 12.248], [0.473, 9.831, 20.131], [7.732, 5.388, 13.434], [8.246, 1.367, 5.883], [3.038, 8.004, 12.382], [8.867, 2.793, 8.084], [1.376, 0.573, 16.312], [2.251, 5.004, 8.957], [7.91, 5.144, 8.407], [1.373, 5.592, 12.83], [3.472, 9.816, 8.438], [0.011, 9.444, 9.913], [0.54, 9.641, 17.89], [8.953, 7.049, 15.116], [1.58, 9.409, 24.539], [10.09, 9.123, 16.11], [4.35, 0.545, 19.548], [5.351, 3.465, 17.714], [5.448, 6.124, 19.78], [6.823, 5.911, 24.541], [8.196, 9.767, 20.941], [2.365, 6.781, 13.293], [1.895, 7.659, 22.722], [9.638, 9.414, 24.489], [9.634, 5.918, 24.496], [0.639, 1.975, 20.661], [5.644, 9.037, 20.624], [5.675, 0.662, 24.11], [4.425, 4.169, 22.529], [8.267, 5.915, 23.02], [2.076, 1.997, 18.54], [4.152, 7.637, 20.237], [4.425, 0.662, 22.524], [7.15, 4.164, 22.726], [6.962, 2.723, 18.512], [7.149, 0.663, 22.725], [0.528, 5.531, 20.434], [4.381, 5.921, 24.487], [2.855, 9.263, 20.98], [7.635, 2.092, 16.581], [5.679, 4.163, 24.113], [6.102, 0.418, 20.691], [7.149, 7.663, 22.728], [1.668, 3.733, 20.043], [1.898, 0.662, 22.722], [9.677, 0.663, 22.535], [9.637, 2.413, 24.49], [6.824, 9.413, 24.542], [1.895, 4.165, 22.716], [3.013, 9.411, 23.006], [4.382, 9.414, 24.479], [9.405, 0.749, 20.264], [3.582, 2.69, 17.266], [0.432, 0.661, 24.116], [9.676, 4.165, 22.536], [5.674, 7.662, 24.114], [10.107, 2.046, 15.0], [0.433, 4.162, 24.117], [2.119, 8.427, 16.162], [0.43, 7.66, 24.12], [7.338, 0.796, 19.148], [1.579, 5.908, 24.54], [9.996, 0.824, 18.224], [1.58, 2.415, 24.533], [6.657, 1.501, 10.922], [1.983, 3.57, 16.456], [4.688, 4.37, 20.323], [3.015, 5.913, 23.008], [8.265, 9.413, 23.018], [4.382, 2.414, 24.478], [9.223, 4.381, 20.318], [6.823, 2.413, 24.537], [7.963, 4.348, 18.787], [9.731, 4.108, 16.412], [8.267, 2.413, 23.016], [2.229, 0.667, 20.27], [3.014, 2.414, 23.004], [2.4, 9.978, 18.502], [3.107, 2.52, 20.95], [9.677, 7.66, 22.536], [2.335, 7.352, 19.222], [0.444, 2.45, 17.051], [0.847, 7.585, 20.382], [4.424, 7.661, 22.526], [10.262, 7.861, 18.682], [4.64, 7.173, 15.567], [4.638, 8.616, 18.222], [3.51, 8.976, 13.616], [0.81, 6.013, 16.981], [0.522, 2.356, 12.688], [6.101, 0.308, 15.38], [1.773, 8.742, 11.677], [5.858, 2.697, 20.311], [5.166, 1.105, 13.046], [3.223, 5.778, 21.001], [3.926, 2.953, 13.368], [3.247, 4.213, 18.88], [7.489, 7.732, 19.212], [4.242, 0.631, 17.018], [8.505, 2.495, 20.874], [8.318, 5.949, 20.955], [8.449, 3.24, 15.098], [1.54, 9.744, 14.762], [0.119, 3.719, 18.732]]}, "structure_after_r2SCAN": {"cell_angstrom": [10.5, 10.5, 30.0], "elements": "O O O O Si Si O Si Si Si Si O O Si O O O O Si O O O Si O O O Si Si O Si Si Si Si O O O O Si O O O Si O Si O O O O Si O O O O O O Si Si O Si O O O O O Si O O O O Si O O Hf O O O O O O O O O O O O O O Hf O Hf O Hf O O Hf O O O O O Hf Hf O Hf O O O O O Hf O Hf Hf Hf O Hf O Hf O Hf O O O O O O Hf Hf Hf O Hf O O O Hf Hf Hf O O O O Hf Hf O O Ba O O Ba Po Ba O O O O Po O Ba O O O Po Po O", "tags": "11100110101111110100100100100100010101110111101110000011010011101010010111211112112221122211221212112121222222211222121212121112221211212112111211111111111111111111", "positions_angstrom": [[8.404, 2.256, 12.984], [8.847, 7.54, 12.331], [10.369, 5.422, 13.289], [1.158, 9.436, 7.536], [10.282, 9.322, 8.342], [6.301, 5.258, 12.677], [4.968, 2.635, 15.142], [3.871, 9.848, 6.85], [1.177, 9.917, 11.002], [7.702, 5.45, 6.802], [3.782, 0.228, 9.71], [7.756, 8.668, 16.428], [1.33, 5.587, 11.198], [9.054, 6.366, 13.43], [4.021, 7.205, 11.168], [6.589, 7.969, 13.705], [6.388, 6.367, 6.602], [8.726, 9.423, 14.058], [8.786, 3.986, 9.195], [4.925, 8.612, 6.68], [10.261, 4.594, 9.337], [4.45, 1.598, 9.172], [5.206, 7.167, 7.363], [4.899, 10.106, 10.702], [5.641, 7.363, 8.928], [8.546, 9.056, 5.762], [4.624, 10.006, 18.019], [4.771, 2.083, 7.658], [7.656, 3.997, 6.067], [1.194, 4.456, 10.041], [1.164, 9.407, 5.924], [3.706, 4.853, 8.258], [9.131, 0.048, 6.165], [4.712, 5.05, 9.551], [3.899, 6.18, 7.323], [8.326, 3.617, 10.67], [9.299, 10.493, 7.795], [7.519, 2.698, 11.724], [1.403, 3.001, 10.722], [2.062, 4.065, 13.325], [9.624, 7.906, 7.882], [7.777, 8.653, 12.925], [2.546, 1.456, 13.351], [6.041, 0.325, 11.595], [5.043, 5.318, 13.65], [0.422, 7.996, 5.516], [2.36, 0.38, 10.446], [6.339, 6.128, 11.298], [5.168, 6.477, 10.233], [3.931, 3.467, 7.426], [6.352, 2.299, 7.526], [4.395, 0.877, 6.615], [0.125, 0.099, 5.458], [2.744, 9.601, 5.665], [0.41, 0.24, 12.163], [8.984, 8.539, 15.447], [9.46, 7.758, 6.246], [7.213, 9.75, 11.901], [7.792, 2.586, 6.872], [8.871, 6.288, 6.026], [6.27, 3.654, 12.222], [1.147, 9.695, 19.964], [7.779, 5.365, 13.392], [8.246, 1.367, 5.883], [3.092, 7.837, 12.348], [8.867, 2.793, 8.084], [1.872, 0.42, 16.099], [2.251, 5.004, 8.957], [7.91, 5.144, 8.407], [1.436, 5.444, 12.784], [3.472, 9.816, 8.438], [0.082, 9.47, 9.904], [1.164, 9.426, 17.753], [9.235, 6.987, 14.925], [2.317, 9.337, 24.314], [10.421, 9.072, 15.992], [5.034, 0.512, 19.264], [5.868, 3.373, 17.905], [6.026, 6.054, 19.506], [7.559, 5.838, 24.317], [8.954, 9.595, 20.731], [2.303, 6.708, 13.293], [2.631, 7.586, 22.497], [10.375, 9.342, 24.264], [10.371, 5.846, 24.271], [1.331, 1.858, 20.493], [6.3, 8.938, 20.379], [6.412, 0.589, 23.885], [5.162, 4.096, 22.304], [9.004, 5.842, 22.795], [2.696, 1.865, 18.321], [4.701, 7.557, 20.06], [5.162, 0.589, 22.299], [7.887, 4.091, 22.501], [7.605, 2.625, 18.519], [7.886, 0.59, 22.501], [1.181, 5.413, 20.247], [5.118, 5.849, 24.262], [3.696, 9.329, 20.785], [8.118, 2.213, 16.479], [6.416, 4.09, 23.888], [6.697, 0.31, 20.529], [7.886, 7.591, 22.503], [2.302, 3.664, 19.964], [2.635, 0.589, 22.497], [10.414, 0.59, 22.311], [10.373, 2.34, 24.266], [7.56, 9.341, 24.317], [2.632, 4.093, 22.491], [3.75, 9.338, 22.781], [5.118, 9.341, 24.254], [10.076, 0.632, 20.081], [4.182, 2.575, 17.141], [1.169, 0.588, 23.892], [10.413, 4.093, 22.312], [6.411, 7.59, 23.889], [10.477, 1.976, 14.882], [1.17, 4.089, 23.892], [2.396, 8.301, 16.133], [1.167, 7.587, 23.895], [7.996, 0.685, 19.016], [2.316, 5.835, 24.315], [10.642, 0.675, 18.059], [2.316, 2.342, 24.308], [6.847, 1.514, 10.839], [2.586, 3.349, 16.209], [5.307, 4.259, 19.986], [3.752, 5.84, 22.784], [9.002, 9.34, 22.793], [5.119, 2.341, 24.253], [9.86, 4.309, 20.097], [7.56, 2.34, 24.312], [8.567, 4.303, 18.611], [10.424, 4.056, 16.348], [9.004, 2.34, 22.791], [2.9, 0.576, 20.068], [3.751, 2.342, 22.779], [3.024, 9.902, 18.294], [3.822, 2.472, 20.696], [10.414, 7.587, 22.311], [2.76, 7.404, 19.307], [1.043, 2.309, 16.928], [1.101, 7.47, 20.312], [5.161, 7.589, 22.301], [10.735, 7.721, 18.511], [5.093, 7.327, 15.48], [5.157, 8.487, 18.046], [3.672, 8.796, 13.53], [1.68, 5.793, 17.14], [0.769, 2.226, 12.675], [6.763, 0.459, 15.103], [1.852, 8.594, 11.623], [6.542, 2.604, 20.272], [5.361, 1.021, 12.906], [3.882, 5.616, 20.761], [4.192, 2.86, 13.352], [3.673, 4.223, 18.594], [8.022, 7.65, 18.948], [4.86, 0.494, 16.759], [9.182, 2.421, 20.611], [9.13, 5.996, 20.715], [9.006, 3.372, 15.122], [1.772, 9.533, 14.668], [0.757, 3.582, 18.616]]}, "run_times": ["melt and quench of 2 cells with the learned potential PET-MAD, 64 runs (164 atoms): 2,503 to 6,316 s each on 4 vCPUs (AMD EPYC, Intel Xeon).", "r²SCAN relaxation, 127 runs (164 atoms): 469 to 2,619 s each on 16 vCPUs (AMD EPYC, Intel Xeon).", "HSE06 single point, 4 runs (164 atoms): 750 to 1,124 s each on 16 vCPUs (AMD EPYC, Intel Xeon)."]}